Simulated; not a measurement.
{"material": "amorphous SiO₂/largely crystalline HfO₂ with an oxide layer of 50% Ba and 50% Po", "family": "dipole layers between amorphous silica and largely crystalline hafnia", "design": {"dopant": "Ba", "codopant": "Po", "share": 50}, "added_cations_1e14_per_cm2": {"Ba": 3.63, "Po": 3.63}, "method": "Learned potentials made this structure. NEP89 quenched the two films, and PET-MAD relaxed them, and then, with every mass set to 25 u, melted the middle of the stack at 5000 K, held it at 3200 K for 4.5 ps, cooled it to 1400 K in 9 ps and then to 100 K, and relaxed it. r²SCAN at 500 eV (PAW, Γ point, dipole correction) then relaxed it for up to 12 steps, towards 0.12 eV/Å. Atoms tagged 0 stayed where the potentials put them, and those tagged 2 moved as one body. The undoped stacks' and crystalline oxides' values were calculated beforehand in the DFT code, with the same PAW files. A threshold shift is the vacuum step of a blank, which is the same stack with a layer of HfO₂, less this stack's.", "check_against_measurements": "This method missed its check: for six elements, differences between mean shifts were 0.32 V off, where 0.25 was allowed and predicting no change gives 0.44. That supports a large change's direction, and not its size. The other quantities are unchecked. No measured shift was compared for Ba. No measured shift was compared for Po.", "limits": "There is no silicon channel, gate metal or fixed charge, and the layer was put at the interface by hand. The potentials have no explicit long-range electrostatics. PET-MAD's energies favour large dipoles more than r²SCAN's do, so it probably exaggerates differences between layers. The slab's free faces can set its gap. The melt's height is fixed by an assumed volume for each oxide, which the added thickness mostly repeats.", "note": "This is one small glass. Its step scatters from glass to glass by 0.6 to 1.2 V, depending on the layer, so only the mean of many is a prediction. A state's shares are as the DFT code divides it among the atoms, and another division would give other shares.", "zero_of_the_shifts": "The blank only adds HfO₂ to HfO₂, which should shift nothing, yet its vacuum step lies 0.26 ± 0.05 V from that of the stack with no layer, for an unknown cause. So the zero of these shifts is unsure by about that much, and those from the blank were mostly more negative than the measured ones.", "threshold_shift_of_all_cells_V": {"mean": -1.152, "standard_error": 0.073, "cells": 127, "mean_from_the_stack_with_no_layer": -0.888}, "r2SCAN": {"vacuum_step_hafnia_less_silica_eV": -0.819, "slab_gap_eV": 2.879, "highest_filled_state_shares": {"O": 0.93, "Si": 0.0, "Hf": 0.04, "Po": 0.0, "Ba": 0.03}, "lowest_empty_state_shares": {"O": 0.45, "Si": 0.01, "Hf": 0.04, "Po": 0.49, "Ba": 0.0}, "threshold_shift_V": -0.283, "largest_force_left_eV_per_angstrom": 0.088, "dopants": {"Ba": {"effective_coordination_number": 5.58, "oxygen_bond_angstrom": 2.695, "share_of_its_oxygens_on_Si": 0.58, "share_of_its_oxygens_on_Hf": 0.37}, "Po": {"effective_coordination_number": 3.71, "oxygen_bond_angstrom": 2.067, "share_of_its_oxygens_on_Si": 0.15, "share_of_its_oxygens_on_Hf": 0.54}}, "Si_O_Si_bridges": 43, "oxygens_on_one_Si": 10, "O_O_bonds": 0}, "structure_from_the_learned_potentials": {"cell_angstrom": [10.5, 10.5, 29.0], "elements": "O Si O Si O O Si Si O Si O Si O O O O Si O O O O Si Si O O O Si O O O O O Si O O O O Si O O O O Si O O Si Si Si O O O Si O O Si O O O O O O Si Si O O O O O Si Si Si Si O O O O O Hf O Hf O Hf O O O O Hf O O O Hf O O O Hf Hf O O O O O Hf O O O Hf O O O O O Hf Hf Hf Hf Hf Hf O O Hf O O O O Hf Hf O Hf O O Hf O Hf O O O O Hf Hf Hf O O O O Po Ba O O O Ba O O Po O O Ba Ba Po O Po O O O O", "tags": "11000111100000111010100001100110101010001001010000001100100111111111110012121112111122121221121111122122122212211212212221221212222211112212121111111111111111111111", "positions_angstrom": [[10.459, 8.046, 18.08], [6.314, 2.933, 10.766], [5.775, 4.204, 5.278], [0.482, 7.724, 5.921], [7.397, 4.171, 7.288], [2.704, 3.783, 9.739], [5.552, 0.025, 10.584], [5.21, 9.144, 13.402], [7.132, 3.47, 12.025], [7.151, 4.893, 5.841], [1.87, 5.605, 8.156], [2.647, 4.184, 8.167], [4.549, 8.046, 6.179], [10.038, 4.964, 7.152], [7.008, 2.571, 9.368], [7.468, 5.214, 9.652], [6.519, 6.486, 9.474], [0.224, 9.252, 5.377], [7.626, 7.711, 9.498], [6.677, 8.81, 7.292], [5.134, 4.007, 10.486], [1.114, 0.074, 5.829], [10.056, 5.0, 5.521], [2.691, 8.866, 8.082], [0.391, 0.531, 7.197], [9.64, 3.605, 10.361], [3.636, 4.149, 11.008], [0.072, 7.45, 7.496], [1.223, 1.496, 5.048], [10.061, 6.071, 9.614], [1.487, 9.895, 10.118], [8.544, 4.627, 5.017], [2.864, 9.287, 9.627], [0.797, 4.043, 5.041], [3.237, 3.275, 12.306], [3.434, 2.932, 5.332], [6.774, 10.155, 9.591], [5.918, 7.465, 6.81], [4.088, 4.281, 7.431], [10.306, 6.548, 5.039], [4.379, 7.759, 12.967], [8.363, 1.619, 7.382], [0.286, 5.98, 8.177], [9.998, 10.117, 11.827], [2.669, 10.062, 5.882], [7.865, 4.622, 12.965], [9.507, 0.617, 8.005], [7.537, 9.067, 8.637], [5.611, 6.534, 8.102], [2.092, 7.518, 5.869], [8.942, 9.605, 8.11], [4.738, 3.371, 6.235], [1.24, 1.637, 11.359], [9.937, 0.992, 9.514], [7.131, 2.637, 7.772], [1.788, 3.089, 7.294], [8.743, 5.578, 11.833], [5.706, 2.26, 7.005], [6.842, 6.506, 5.873], [2.175, 3.832, 16.466], [4.129, 10.305, 9.843], [0.332, 0.409, 10.738], [4.18, 7.082, 11.468], [5.613, 6.827, 10.774], [3.392, 5.669, 11.547], [3.227, 8.014, 10.573], [6.651, 8.888, 14.181], [4.242, 0.538, 17.926], [7.013, 9.699, 15.613], [8.98, 4.998, 10.281], [1.808, 2.898, 5.657], [3.081, 8.616, 6.517], [7.174, 5.289, 18.352], [1.95, 8.892, 23.979], [9.185, 3.817, 16.768], [5.45, 8.89, 23.975], [5.467, 7.802, 20.073], [8.949, 3.974, 18.66], [8.896, 7.859, 20.0], [3.7, 2.493, 23.541], [5.485, 2.522, 20.165], [0.082, 1.245, 19.798], [8.932, 10.467, 20.289], [5.411, 5.293, 20.31], [3.703, 3.962, 22.15], [7.202, 3.961, 22.159], [3.747, 6.71, 19.786], [1.958, 6.45, 23.924], [1.211, 1.923, 14.077], [0.199, 3.965, 22.163], [7.199, 2.488, 23.546], [3.831, 5.419, 18.205], [5.415, 10.483, 20.281], [8.949, 6.448, 23.931], [5.556, 9.258, 18.565], [1.909, 4.325, 18.432], [5.041, 3.045, 16.757], [7.158, 8.006, 18.206], [1.994, 5.382, 20.272], [1.953, 3.641, 23.971], [7.204, 1.236, 21.96], [7.19, 6.677, 19.822], [3.708, 6.491, 21.965], [0.192, 1.239, 21.965], [10.327, 7.157, 14.113], [5.452, 5.08, 22.447], [0.197, 9.211, 22.166], [7.203, 6.489, 21.969], [8.965, 3.876, 13.862], [3.698, 9.211, 22.159], [8.948, 3.64, 23.979], [4.941, 1.019, 16.037], [3.814, 1.309, 19.825], [3.701, 7.742, 23.552], [8.818, 9.303, 18.451], [0.2, 7.744, 23.559], [8.95, 5.081, 22.455], [1.975, 0.39, 20.183], [5.451, 1.197, 23.911], [7.2, 7.741, 23.555], [3.699, 1.236, 21.96], [0.559, 2.914, 18.838], [7.202, 9.208, 22.161], [5.451, 6.447, 23.925], [0.08, 6.726, 19.838], [0.198, 2.493, 23.549], [8.952, 2.49, 20.107], [5.451, 10.324, 22.442], [0.202, 6.492, 21.974], [8.948, 8.892, 23.983], [1.948, 10.328, 22.448], [5.447, 3.639, 23.972], [5.452, 3.945, 18.706], [8.941, 5.342, 20.338], [6.979, 5.65, 13.782], [7.173, 2.833, 18.39], [1.948, 1.201, 23.916], [8.948, 10.328, 22.449], [7.221, 1.442, 19.851], [1.953, 5.081, 22.449], [3.353, 3.035, 19.039], [8.946, 1.198, 23.922], [7.189, 0.099, 18.357], [3.796, 8.24, 18.29], [1.818, 8.987, 17.97], [9.449, 1.822, 15.478], [5.591, 1.523, 11.174], [1.998, 7.692, 16.317], [1.867, 7.859, 19.749], [0.549, 4.086, 12.453], [3.868, 2.203, 14.68], [5.718, 9.599, 11.91], [2.657, 1.347, 12.917], [2.258, 5.544, 14.247], [6.827, 0.828, 15.352], [8.58, 8.202, 12.326], [8.496, 6.072, 15.878], [3.787, 4.171, 15.414], [5.636, 9.474, 16.464], [1.771, 7.466, 14.317], [4.324, 10.18, 14.259], [10.312, 0.227, 18.087], [0.128, 5.43, 18.34], [8.44, 9.298, 16.189]]}, "structure_after_r2SCAN": {"cell_angstrom": [10.5, 10.5, 29.0], "elements": "O Si O Si O O Si Si O Si O Si O O O O Si O O O O Si Si O O O Si O O O O O Si O O O O Si O O O O Si O O Si Si Si O O O Si O O Si O O O O O O Si Si O O O O O Si Si Si Si O O O O O Hf O Hf O Hf O O O O Hf O O O Hf O O O Hf Hf O O O O O Hf O O O Hf O O O O O Hf Hf Hf Hf Hf Hf O O Hf O O O O Hf Hf O Hf O O Hf O Hf O O O O Hf Hf Hf O O O O Po Ba O O O Ba O O Po O O Ba Ba Po O Po O O O O", "tags": "11000111100000111010100001100110101010001001010000001100100111111111110012121112111122121221121111122122122212211212212221221212222211112212121111111111111111111111", "positions_angstrom": [[10.252, 7.29, 18.088], [6.298, 2.831, 10.773], [5.775, 4.204, 5.278], [0.482, 7.724, 5.921], [7.397, 4.171, 7.288], [2.694, 3.705, 9.712], [5.503, -0.067, 10.597], [5.16, 8.893, 13.345], [7.128, 3.361, 12.022], [7.151, 4.893, 5.841], [1.87, 5.605, 8.156], [2.647, 4.184, 8.167], [4.549, 8.046, 6.179], [10.038, 4.964, 7.152], [6.994, 2.532, 9.363], [7.482, 5.19, 9.62], [6.536, 6.458, 9.454], [0.224, 9.252, 5.377], [7.616, 7.701, 9.496], [6.677, 8.81, 7.292], [5.119, 3.904, 10.503], [1.114, 0.074, 5.829], [10.056, 5.0, 5.521], [2.691, 8.866, 8.082], [0.391, 0.531, 7.197], [9.669, 3.538, 10.172], [3.612, 3.997, 11.007], [0.072, 7.45, 7.496], [1.223, 1.496, 5.048], [10.056, 6.06, 9.612], [1.404, 9.706, 10.161], [8.544, 4.627, 5.017], [2.815, 9.197, 9.645], [0.797, 4.043, 5.041], [3.236, 3.082, 12.276], [3.434, 2.932, 5.332], [6.713, 10.115, 9.578], [5.918, 7.465, 6.81], [4.088, 4.281, 7.431], [10.306, 6.548, 5.039], [4.346, 7.53, 12.897], [8.363, 1.619, 7.382], [0.286, 5.98, 8.177], [9.912, 10.04, 11.857], [2.669, 10.062, 5.882], [7.923, 4.478, 12.946], [9.507, 0.617, 8.005], [7.537, 9.067, 8.637], [5.611, 6.534, 8.102], [2.092, 7.518, 5.869], [8.942, 9.605, 8.11], [4.738, 3.371, 6.235], [1.249, 1.483, 11.322], [9.919, 0.921, 9.531], [7.131, 2.637, 7.772], [1.788, 3.089, 7.294], [8.786, 5.394, 11.793], [5.706, 2.26, 7.005], [6.842, 6.506, 5.873], [1.9, 3.206, 16.442], [4.044, 10.249, 9.913], [0.283, 0.288, 10.753], [4.145, 6.917, 11.392], [5.598, 6.691, 10.744], [3.333, 5.524, 11.523], [3.214, 7.875, 10.507], [6.581, 8.586, 14.094], [3.98, -0.19, 17.874], [6.856, 9.14, 15.657], [8.998, 4.928, 10.213], [1.808, 2.898, 5.657], [3.081, 8.616, 6.517], [6.918, 4.513, 18.359], [1.689, 8.092, 23.95], [8.915, 3.111, 16.708], [5.19, 8.089, 23.946], [5.214, 7.036, 20.018], [8.662, 3.199, 18.613], [8.648, 7.088, 19.987], [3.44, 1.692, 23.512], [5.234, 1.735, 20.171], [-0.184, 0.489, 19.797], [8.68, 9.695, 20.264], [5.13, 4.543, 20.292], [3.442, 3.162, 22.122], [6.942, 3.16, 22.131], [3.492, 5.962, 19.745], [1.698, 5.648, 23.895], [1.158, 1.671, 14.006], [-0.061, 3.164, 22.134], [6.939, 1.687, 23.517], [3.596, 4.661, 18.113], [5.15, 9.692, 20.228], [8.689, 5.648, 23.902], [5.302, 8.48, 18.49], [1.623, 3.523, 18.437], [4.787, 2.388, 16.85], [6.925, 7.238, 18.167], [1.738, 4.603, 20.224], [1.693, 2.84, 23.942], [6.944, 0.435, 21.931], [6.942, 5.915, 19.802], [3.448, 5.69, 21.936], [-0.068, 0.438, 21.936], [10.434, 6.709, 13.853], [5.192, 4.279, 22.419], [-0.063, 8.41, 22.137], [6.943, 5.688, 21.94], [9.01, 3.649, 13.796], [3.438, 8.41, 22.13], [8.688, 2.839, 23.95], [4.739, 0.461, 16.044], [3.569, 0.538, 19.808], [3.441, 6.941, 23.523], [8.58, 8.536, 18.448], [-0.061, 6.943, 23.53], [8.69, 4.28, 22.426], [1.722, -0.407, 20.133], [5.191, 0.396, 23.882], [6.94, 6.94, 23.526], [3.439, 0.435, 21.931], [0.277, 2.128, 18.78], [6.942, 8.407, 22.132], [5.191, 5.646, 23.896], [-0.155, 5.955, 19.821], [-0.062, 1.692, 23.52], [8.692, 1.717, 20.08], [5.191, 9.524, 22.413], [-0.058, 5.69, 21.945], [8.688, 8.091, 23.954], [1.688, 9.527, 22.419], [5.187, 2.838, 23.943], [5.232, 3.179, 18.747], [8.704, 4.558, 20.298], [7.147, 5.544, 13.812], [6.918, 2.047, 18.384], [1.688, 0.4, 23.887], [8.688, 9.527, 22.42], [6.967, 0.651, 19.839], [1.693, 4.28, 22.42], [3.078, 2.274, 19.07], [8.686, 0.397, 23.893], [6.948, -0.681, 18.338], [3.521, 7.487, 18.24], [1.557, 8.349, 18.075], [9.282, 1.395, 15.131], [5.592, 1.423, 11.192], [1.631, 7.381, 16.198], [1.628, 7.105, 19.792], [0.564, 3.896, 12.356], [3.801, 1.853, 14.672], [5.641, 9.468, 11.893], [2.641, 1.163, 12.888], [2.279, 5.115, 14.372], [6.673, 0.289, 15.52], [8.62, 7.966, 12.396], [8.799, 5.552, 15.917], [3.602, 3.728, 15.657], [5.441, 8.805, 16.39], [1.819, 7.04, 14.262], [4.208, 9.841, 14.232], [10.126, -0.581, 18.114], [-0.125, 4.683, 18.294], [8.26, 8.618, 16.19]]}, "run_times": ["melt and quench of 2 cells with the learned potential PET-MAD, 64 runs (164 atoms): 2,503 to 6,316 s each on 4 vCPUs (AMD EPYC, Intel Xeon).", "r²SCAN relaxation, 127 runs (164 atoms): 469 to 2,619 s each on 16 vCPUs (AMD EPYC, Intel Xeon).", "HSE06 single point, 4 runs (164 atoms): 750 to 1,124 s each on 16 vCPUs (AMD EPYC, Intel Xeon)."]}